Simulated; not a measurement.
{"formula": "ZrNb3Fe8", "space_group": "R3m", "property": "magnetic moments under pressure", "method": {"name": "r²SCAN, from cells of slightly less and more volume with the shape and atoms relaxed, at 0 K", "program": "dft", "known_error": "In our tests of r²SCAN on three strongly magnetic metals, the net moment's fall with pressure was within 12% of the measured one in two of them, but three times too small in YFe₂, and in 29 crystals whose d ln m/d ln V was 1 or more, another meta-GGA found no magnetic order in half, and typically differed by a factor of two in the rest."}, "notes": ["The remaining notes are on the crystal's structure and ground state.", "r²SCAN puts the magnetic metals Cr, Fe and Co too low in energy beside many of their compounds, so one that has been made can seem unstable, most of all where that element is among its competing phases.", "A non-collinear magnetic order, of which none was calculated, may be lower.", "r²SCAN can give a metal moments that are too large, or that the real one lacks, and can choose the wrong order."], "structure": {"cell": {"a": 4.912, "c": 24.093}, "sites": [["Zr", "3a", 0, 0, 0], ["Nb", "3a", 0, 0, 0.1275], ["Nb", "3a", 0, 0, 0.4989], ["Nb", "3a", 0, 0, 0.6206], ["Fe", "3a", 0, 0, 0.3117], ["Fe", "3a", 0, 0, 0.8122], ["Fe", "9b", 0.1667, 0.8333, 0.3959], ["Fe", "9b", 0.1667, 0.8333, 0.895]], "relaxed_in": "r²SCAN", "starting_structure": "a calculated one from the Alexandria database"}, "values": {"log_moment_slope_with_log_volume": 1.2, "hydrostatic_bulk_modulus_GPa": 165}, "ground_state": {"method": "r²SCAN", "program": "dft", "energy_above_hull_meV_per_atom": 19, "magnetic_order": "ferrimagnetic"}, "notes_on_the_results": {"notes": ["With 2% less and more volume (steps of 0.02 in ln V), and the shape and atoms relaxed, in the same magnetic order, the pressure changes by +3.45 and −3.15 GPa, which is a bulk modulus of 165 GPa. Each 1% of volume changes a by 0.34% and c by 0.33%.", "The integral of the spin density's size, which is 1.98 μB per atom, changes by −2.42% when squeezed and by +2.40% when stretched, so d ln m/d ln V is 1.20. The net moment changes by −0.282 and +0.273 μB per formula unit."]}, "run_times": {"this_property": ["r²SCAN relaxation in a fixed cell, 5 runs (12 atoms, 500 k-points, spin-polarised): from 30 s to 2.6 min (both of those: 3 steps) on 16 vCPUs, summing to 6.2 min."]}}